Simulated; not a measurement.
{"formula": "Sc3InAl", "space_group": "Cmcm", "property": "electric field gradients and quadrupole couplings", "method": {"name": "r²SCAN", "program": "dft", "known_error": "In our tests on 74 crystals, none a known magnet or with a U, 83 quadrupole couplings lay typically 10% from the measured ones, but small ones can be far off, and in four salts with nearly degenerate d orbitals Fe's Mössbauer splittings were mostly 1.6 to 3 times too large."}, "notes": ["The gradients are for atoms at rest. Vzz is the tensor's principal value of largest size. A coupling is the size of eQVzz/h, for the isotope's tabulated quadrupole moment Q (Stone, IAEA, INDC(NDS)-0833, 2021). A site's number counts its element's sites in the structure's order.", "Spin–orbit coupling is left out, which can move the gradients at and beside In. In our tests it moved some heavy elements' by next to nothing, and Bi's in Bi₂Se₃ by over half.", "The gradients are those of the magnetic state, whose order, uneven filling of the orbitals or slight distortion can give a site a gradient or an asymmetry that the structure's symmetry forbids. Where it makes a site's atoms differ, the largest is given. An NQR line leaves out the hyperfine field of that order, which would split it."], "caution": "Some of these results are doubtful; see the notes after them.", "values": {"sites": {"Sc1": {"Vzz_1e21_V_per_m2": -0.71, "asymmetry": 0.14, "isotope": "45Sc", "quadrupole_coupling_size_MHz": 3.78, "highest_NQR_line_MHz": 0.808}, "Sc2": {"Vzz_1e21_V_per_m2": 0.76, "asymmetry": 0.01, "isotope": "45Sc", "quadrupole_coupling_size_MHz": 4.06, "highest_NQR_line_MHz": 0.87}, "Sc3": {"Vzz_1e21_V_per_m2": -0.8, "asymmetry": 0.12, "isotope": "45Sc", "quadrupole_coupling_size_MHz": 4.24, "highest_NQR_line_MHz": 0.908}, "In": {"Vzz_1e21_V_per_m2": -10.4, "asymmetry": 0.01, "isotope": "115In", "quadrupole_coupling_size_MHz": 194, "highest_NQR_line_MHz": 32.4}, "Al": {"Vzz_1e21_V_per_m2": -2.51, "asymmetry": 0.01, "Vzz_axis": "along b", "isotope": "27Al", "quadrupole_coupling_size_MHz": 8.91, "highest_NQR_line_MHz": 2.67}}}, "structure": {"cell": {"a": 4.483, "b": 21.578, "c": 4.484}, "sites": [["Sc", "4c", 0, 0.0568, 0.25], ["Sc", "4c", 0, 0.25, 0.25], ["Sc", "4c", 0, 0.4431, 0.25], ["In", "4c", 0, 0.6534, 0.25], ["Al", "4c", 0, 0.8464, 0.25]], "relaxed_in": "r²SCAN", "starting_structure": "a calculated one from the Alexandria database"}, "ground_state": {"method": "r²SCAN", "program": "dft", "energy_above_hull_meV_per_atom": 81, "magnetic_order": "ferrimagnetic", "kind_of_order_is_decided_in_this_method": false}, "notes_on_the_results": {"notes": ["By Löwdin's projections, Al's p orbital along the axis of Vzz holds 1.02 electrons, and the two across it 0.75 each on average. These counts move charge from anions to cations, so they compare only between sites with like neighbours, and to about 0.03 electron. In our tests such counts followed large changes of a gradient, but not always those of about 10%.", "At Sc1, Sc2, Sc3 and In, a coarser mesh of k-points may change the gradient by up to a quarter, or by 0.04 × 10²¹ V/m² where it is small.", "The remaining notes are on the crystal's structure and ground state.", "The magnetic order is undecided, since the lowest states are too close to rank with confidence. DFT often gives a metal weak moments that the real one lacks, so this one's may not be real."]}, "run_times": {"this_property": ["r²SCAN single point with electric field gradients, 2 runs (10 atoms, spin-polarised): 24 s (800 k-points) and 47 s (1,980 k-points) on 16 vCPUs (AMD EPYC).", "r²SCAN single point (10 atoms, 432 k-points, spin-polarised): 20 s on 16 vCPUs (AMD EPYC).", "Together these used 24 vCPU-minutes."]}}